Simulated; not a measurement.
{"formula": "Mg2Ni", "space_group": "P6_222", "property": "Bader charges", "method": {"name": "r²SCAN, with Bader's analysis of the density", "program": "our DFT code", "known_error": "In our tests on over 100 crystals, our DFT code's and VASP's mean charges of an element differed by 0.01 e in the median, and by about 0.3 e at most, in perchlorates, where our DFT code's match a calculation with all the electrons."}, "notes": ["Sites are numbered by element in the order of the structure's list, and are given only where an element's atoms differ by 0.05 e or more.", "A Bader charge is not an oxidation state: in a salt it's usually smaller, and in an alloy it also counts how the atoms share the space.", "Our own script averages the atoms' charges, and gives any maximum of the density on a bond between two like atoms of a non-metal or metalloid to those atoms.", "Electrons between the atoms, as in an electride, count as an atom's unless the density has a maximum there."], "structure": {"cell": {"a": 5.152, "c": 13.095}, "sites": [["Mg", "6f", 0.5, 0, 0.1157], ["Mg", "6i", 0.1644, 0.3288, 0], ["Ni", "3b", 0, 0, 0.5], ["Ni", "3d", 0.5, 0, 0.5]], "relaxed_in": "r²SCAN", "starting_structure": "a measured one from the Crystallography Open Database"}, "values": {"mean_charges_e": {"Mg": 1.39, "Ni": -2.78}, "charges_of_unlike_sites_e": {"Mg1": 1.36, "Mg2": 1.41, "Ni1": -2.65, "Ni2": -2.91}, "mean_basin_volumes_Å3": {"Mg": 7.9, "Ni": 34.4}}, "ground_state": {"method": "r²SCAN", "program": "our DFT code", "energy_above_hull_meV_per_atom": 0, "magnetic_order": "none"}, "run_times": {"this_property": ["Our DFT code, r²SCAN single point with Bader charges (18 atoms, 400 k-points): 20 s on 16 vCPUs (AMD EPYC)."]}}